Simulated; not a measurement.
{"formula": "VPO4", "space_group": "P6_3mc", "property": "effective masses", "method": {"name": "r²SCAN+U without spin–orbit coupling or phonons, as the bare bands' conductivity masses, averaged over each edge's carriers at 300 K", "program": "The DFT code and BoltzTraP2 26.3.1"}, "notes": ["A carrier's mass is the harmonic mean over directions.", "The distance to the next band is the least at one k-point, among the states within 0.1 eV of the edge.", "The masses are averaged over magnetic domains.", "The moments are held in their order, which a real crystal may have lost at 300 K. Another order, even of nearly the same energy, can halve or double a heavy mass.", "These masses can depend strongly on the U, and with the same U two codes differed by a quarter in one of our tests. Real carriers in such a crystal may hop as small polarons, which are left out.", "The remaining notes are on the crystal's structure and ground state.", "In our tests on oxides, the gap in r²SCAN with a U missed measured ones by 0.5 eV on average, and was about as often too wide as too narrow.", "r²SCAN+U can choose the wrong magnetic order, or give one to a crystal that really has none."], "caution": "Some of these results are doubtful; see the notes after them.", "structure": {"cell": {"a": 5.55, "c": 9.045}, "sites": [["V", "2b", "1/3", "2/3", 0], ["P", "2b", "1/3", "2/3", 0.3754], ["O", "2b", "1/3", "2/3", 0.2069], ["O", "6c", 0.4829, 0.5171, 0.4316]], "relaxed_in": "r²SCAN+U (U = 1 eV on V)", "starting_structure": "a calculated one from the Open Quantum Materials Database"}, "values": {"electron_mass_mₑ": 3.1, "electron_masses_by_direction_mₑ": {"in the ab plane": 2.3, "along c": 8.6}, "electron_density_of_states_mass_mₑ": 4.6, "effective_density_of_conduction_states_at_300_K_per_cm3": 2.5e+20, "distance_to_the_next_conduction_band_of_its_spin_eV": 0.0, "hole_mass_mₑ": 3.6, "hole_masses_by_direction_mₑ": {"in the ab plane": 3.5, "along c": 3.6}, "hole_density_of_states_mass_mₑ": 3.7, "effective_density_of_valence_states_at_300_K_per_cm3": 1.8e+20, "distance_to_the_next_valence_band_of_its_spin_eV": 0.09}, "ground_state": {"method": "r²SCAN+U", "program": "dft", "energy_above_hull_meV_per_atom": 157, "magnetic_order": "antiferromagnetic"}, "notes_on_the_results": {"notes": ["The gap of these bands, 2.17 eV, is well under HSE06's, 3.66, but HSE06 can overstate the gaps of such compounds, so either may be the nearer.", "The magnetic cell is twice as large as the crystal's primitive cell. That folds the bands, so the next band can be the same one, brought from another wavevector.", "The remaining notes are on the crystal's structure and ground state.", "The crystal lies 157 meV per atom above another structure of this formula, a measured one (COD 8103857) in space group Cmcm."], "on_the_method": {"known_error": "We have no test on magnets or on bands as narrow as its electrons' and holes', whose masses depend strongly on the functional and the U, and whose real carriers often hop as small polarons."}}, "run_times": {"this_property": ["r²SCAN+U single point with band energies, 6 runs (24 atoms, 96 k-points, spin-polarised): from 29 s (bands at 4 k-points) to 3.1 min (bands at 320 k-points) on 16 vCPUs (Intel Xeon), summing to 11 min.", "BoltzTraP2, band interpolation and Boltzmann transport (24 atoms, 20 bands, 428 irreducible k-points): 12 s on 4 vCPUs (Intel Xeon).", "Together these used 3.1 vCPU-hours."]}}